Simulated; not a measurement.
{"formula": "K3ErSi3O8(OH)2", "space_group": "Pnma", "property": "relaxed structure and formation energy", "method": {"name": "r²SCAN", "program": "our DFT code", "known_error": "On compounds of trivalent lanthanides with 4f in the core in our tests, it missed measured volumes by 1.5% and five formation enthalpies by 0.1 eV per atom on average. Its competing phases and elements may have used any of our builds. Put on one zero, their energies agreed within 0.13 meV per atom in nine of ten, but about one magnetic run in fifty ended in another state."}, "notes": ["The hull is built from a list of measured and predicted phases of these elements, in the same method. Most of those were relaxed by a learned potential and then loosely by DFT, which in a few left the potential's cell as it was.", "A label such as K1 counts that element's sites, in the structure's order.", "Our list of phases has no other structure of this formula, so none was compared.", "Er is calculated as trivalent, with its 4f electrons held in the core, so their moment and levels are left out. Its PAW file is pslibrary's, regenerated with an added f projector that was set by agreement with VASP.", "Holding 4f in the core leaves false steps in formation energy from one lanthanide to the next. In our tests against measurement, and relative to La₂O₃, the sesquioxides in plain r²SCAN are bound too weakly by 0.4 eV for each Pr, 0.25 for Nd and 0.1 for Sm, and too strongly by up to 0.1 for Tb to Er and 0.2 for Tm. Gd's and Lu's, with 4f in the valence, are 0.15 and 0.2 too weak on that scale. The steps are smaller in alloys. The energy above the hull mostly cancels these steps. A frozen 4f shell overstates the lanthanides' contraction. In our r²SCAN tests against measured cells, insulators' volumes were typically 2% too large with Pr or Nd and 1 to 2% too small with Dy to Tm, against 0.5% too large with Y, La or Lu.", "The gap in r²SCAN is usually too narrow, but the 4f levels that are left out, above all Pr's and Tb's, can really lie inside a wide gap, and make the real one narrower still."], "values": {"formation_energy_eV_per_atom": -2.702, "energy_above_hull_meV_per_atom": 0, "band_gap_eV": 5.49, "gap_is_direct": true, "least_direct_gap_eV": 5.49, "density_g_per_cm3": 3.41, "volume_Å3_per_atom": 13.61, "magnetic_order_without_4f_moments": "none", "dimensions_of_bonding": 3, "is_polar": false, "nearest_neighbours_Å": {"H–O": 1.0, "Si–O": 1.59, "Er–O": 2.19, "K–O": 2.65}, "neighbours": {"K1": "11 O at 2.65 to 3.29 Å", "K2": "8 O at 2.71 to 3.30 Å [3 more O at 3.70 to 3.78 Å]", "Er": "6 O at 2.19 to 2.29 Å [ErO₆ octahedron, angles 84 to 97°]", "H": "1 O at 1.00 Å, facing 1 O at 1.64 Å (O–H···O 174°)", "Si1 and Si2": "4 O at 1.59 to 1.67 Å [SiO₄ tetrahedron, angles 99 to 116°]", "O1": "1 Si at 1.59 Å, 1 Er at 2.19 Å and 4 K (1 at 2.89, 1 at 2.96 and 2 at 3.30 Å)", "O2": "1 Si at 1.60 Å, 1 Er at 2.20 Å and 1 K at 2.65 Å", "O3": "1 Si at 1.62 Å, 1 Er at 2.29 Å and 2 K at 2.91 and 2.92 Å", "O4": "1 Si at 1.60 Å, 1 Er at 2.23 Å and 3 K (1 at 2.79, 1 at 2.89 and 1 at 3.10 Å)", "O5": "1 H at 1.00 Å, 1 Si at 1.67 Å and 4 K at 2.92 to 3.29 Å", "O6": "2 Si at 1.65 and 1.66 Å (130° apart) and 2 K at 2.71 and 3.22 Å"}, "shortest_distances_of_other_pairs_Å": {"Si–Si": 3.0, "K–Si": 3.3, "Er–Si": 3.39, "K–Er": 3.63, "K–K": 3.71}, "lowest_mixture_of_other_formulas": [{"formula": "KHSiO3", "space_group": "Cmce", "share_of_atoms": 0.474, "formation_energy_eV_per_atom": -2.34, "structure_is_from": "the Materials Project"}, {"formula": "K3ErSi2O7", "space_group": "P6_3/mcm", "share_of_atoms": 0.342, "formation_energy_eV_per_atom": -2.963, "structure_is_from": "the Materials Project"}, {"formula": "Er2Si2O7", "space_group": "C2/m", "share_of_atoms": 0.145, "formation_energy_eV_per_atom": -3.546, "structure_is_from": "the Materials Project"}, {"formula": "H2O", "space_group": "Cmc2_1", "share_of_atoms": 0.04, "formation_energy_eV_per_atom": -1.045, "structure_is_from": "the Materials Project"}], "energy_above_that_mixture_meV_per_atom": -25}, "measured": ["The calculation began from the structure of COD 4112879 (doi:10.1021/ja047905n).", "Measured: volume 13.73 Å³/atom (293 K, diffraction)."], "structure": {"cell": {"a": 13.142, "b": 13.467, "c": 5.846}, "sites": [["K", "4c", 0.1271, 0.25, 0.0811], ["K", "8d", 0.1378, 0.0152, 0.4137], ["Er", "4c", 0.4596, 0.25, 0.9137], ["H", "8d", 0.0713, 0.0619, 0.8861], ["Si", "4c", 0.2474, 0.25, 0.5854], ["Si", "8d", 0.0985, 0.6035, 0.9129], ["O", "4c", 0.1262, 0.25, 0.5755], ["O", "4c", 0.2963, 0.25, 0.8353], ["O", "8d", 0.0312, 0.6307, 0.1357], ["O", "8d", 0.0428, 0.6306, 0.6767], ["O", "8d", 0.1304, 0.0166, 0.9135], ["O", "8d", 0.2127, 0.6532, 0.9339]], "relaxed_in": "r²SCAN", "before_relaxation": {"source": "a measured one from the Crystallography Open Database", "space_group": "Pnma", "cell": {"a": 13.153, "b": 13.523, "c": 5.868}, "sites": [["K", "4c", 0.1301, 0.25, 0.082], ["K", "8d", 0.1392, 0.0152, 0.4087], ["Er", "4c", 0.459, 0.25, 0.9139], ["H", "8d", 0.138, 0.068, 0.81], ["Si", "4c", 0.2495, 0.25, 0.59], ["Si", "8d", 0.0971, 0.6034, 0.912], ["O", "4c", 0.1275, 0.25, 0.581], ["O", "4c", 0.2981, 0.25, 0.832], ["O", "8d", 0.0332, 0.6357, 0.132], ["O", "8d", 0.041, 0.6335, 0.682], ["O", "8d", 0.1277, 0.014, 0.911], ["O", "8d", 0.2139, 0.6605, 0.926]]}}, "notes_on_the_results": {"notes": ["DFT reaches this structure both by itself and after a learned potential has taken the relaxation's first steps. No distortion of lower symmetry was looked for, except any that an order of spins or orbitals brings, so the crystal may be unstable against one.", "Through its 6 O, Er shares corners with 6 Si. Through its 4 O, Si1 shares corners with 2 Er and 2 Si (Si–O–Si 130°). Through its 4 O, Si2 shares corners with 2 Er and 1 Si (Si–O–Si 130°). That count leaves out K.", "The formation energy is relative to bcc K, hcp Er (taken without spin, though weak 5d moments would lower that metal by about 20 meV per atom in r²SCAN with 4f frozen), H₂ molecules, diamond Si and O₂ molecules.", "The relaxed crystal is itself among the listed phases, one from the Materials Project, and the Materials Project or the COD lists a sample in its space group.", "No moments survive from a start with parallel spins.", "The band gap is direct, at Γ."]}, "run_times": {"relaxation_and_ground_state": ["The learned potential PET-OMat, first guess at the structure, which DFT may not use (76 atoms): 18 s on 4 vCPUs (AMD EPYC).", "Our DFT code, r²SCAN single point, 3 runs (76 atoms): from 30 s to 44 s (both of those: 8 k-points, spin-polarised) on 16 vCPUs (Intel Xeon), summing to 1.8 min.", "Our DFT code, r²SCAN relaxation, 2 runs (76 atoms, 8 k-points): 51 s (10 steps) and 55 s (7 steps) on 16 vCPUs (Intel Xeon).", "Our DFT code, r²SCAN single point with band energies, 2 runs (76 atoms, 8 k-points): 24 s (bands at 5 k-points) and 80 s (bands at 56 k-points) on 16 vCPUs (Intel Xeon).", "Together these used 87 vCPU-minutes."]}}